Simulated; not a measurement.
{"material": "amorphous Sb₁₆Sn₉Se₇₅", "nominal_atomic_percent": {"Sb": 16.0, "Se": 75.0, "Sn": 9.0}, "how_its_cells_were_made": "A learned potential (a NEP) cooled 6 melts of about 100 atoms (starting temperature 1200 K) at 0.7 K/ps, under 0.3 GPa, and another, PET-MAD, annealed them. VASP, in r²SCAN+rVV10 without spin, then relaxed each glass's atoms and volume at 0 K. The melts were cooled under a load, which was chosen to bring six trial glasses near their measured densities. So fast a quench leaves more disorder than a real glass has, and the composition may really crystallise or unmix.", "cell": "Number 3 of 6. One cell's values scatter about the glass's.", "atoms_in_the_cell": {"Sb": 16, "Se": 75, "Sn": 9}, "structure": {"method": "A learned potential's quench, last relaxed in r²SCAN+rVV10 by our DFT code.", "cubic_cell_side_angstrom": 14.539, "positions_angstrom": {"Sb": [[13.5, 5.2, 8.21], [3.21, 12.52, 13.06], [12.11, 2.93, 1.04], [4.64, 3.2, 3.95], [12.55, 8.55, 0.9], [14.05, 12.14, 14.04], [9.69, 8.82, 6.16], [1.71, 5.63, 10.61], [1.39, 9.98, 2.1], [8.15, 9.6, 11.78], [6.47, 7.48, 4.19], [9.22, 11.83, 0.14], [13.33, 7.11, 4.64], [5.56, 1.58, 7.38], [8.31, 12.4, 3.85], [13.2, 12.65, 8.61]], "Se": [[0.19, 3.95, 6.21], [0.68, 9.04, 4.89], [9.76, 14.54, 3.34], [4.51, 14.05, 9.69], [7.9, 8.35, 2.17], [11.67, 6.1, 0.32], [6.32, 3.65, 5.82], [1.18, 13.43, 11.69], [0.93, 12.65, 5.04], [5.9, 4.87, 2.19], [3.61, 3.66, 9.08], [13.87, 0.99, 3.64], [12.68, 2.8, 13.04], [4.54, 8.89, 7.96], [2.61, 14.23, 0.42], [5.01, 6.72, 7.15], [13.53, 11.33, 5.69], [10.44, 3.06, 6.42], [6.23, 9.91, 5.34], [4.06, 3.33, 13.5], [11.66, 10.69, 9.1], [10.37, 5.04, 9.17], [14.22, 4.17, 2.09], [0.72, 7.02, 8.63], [2.64, 11.84, 6.39], [0.38, 7.65, 1.5], [3.86, 7.93, 0.37], [11.81, 12.8, 5.05], [8.58, 6.6, 5.47], [13.7, 11.24, 2.02], [8.09, 4.53, 9.56], [8.95, 4.12, 3.25], [0.63, 0.77, 8.64], [6.58, 12.4, 1.87], [1.05, 2.36, 2.82], [7.51, 6.41, 12.93], [6.73, 14.16, 6.11], [9.11, 1.01, 10.94], [5.5, 11.95, 9.29], [8.65, 8.75, 8.6], [6.17, 14.23, 12.96], [12.43, 14.1, 10.61], [1.19, 1.11, 13.72], [2.26, 4.1, 0.37], [10.17, 11.19, 2.47], [8.97, 4.93, 14.02], [8.87, 1.48, 0.23], [11.54, 8.33, 3.32], [4.67, 12.47, 3.25], [11.28, 13.21, 13.93], [6.13, 10.22, 13.29], [14.35, 3.79, 10.22], [6.84, 1.38, 11.68], [4.39, 10.22, 3.85], [11.14, 6.51, 10.83], [9.78, 9.43, 13.81], [1.71, 10.47, 13.89], [0.3, 6.71, 12.61], [3.34, 1.15, 5.92], [11.02, 3.56, 4.12], [8.33, 0.68, 8.73], [2.58, 2.22, 12.07], [12.04, 7.86, 6.82], [5.61, 1.13, 2.73], [3.66, 8.36, 10.11], [8.71, 12.1, 11.34], [2.28, 5.68, 3.98], [2.61, 7.64, 5.18], [12.95, 0.49, 1.54], [5.44, 6.98, 10.91], [12.13, 1.61, 7.02], [1.23, 11.71, 10.01], [11.07, 13.99, 7.0], [7.42, 3.09, 13.92], [13.17, 10.36, 12.4]], "Sn": [[3.58, 5.82, 1.71], [7.01, 6.75, 8.78], [12.73, 5.34, 12.57], [2.37, 13.46, 8.39], [1.97, 2.66, 7.52], [7.84, 12.61, 8.04], [11.32, 11.94, 11.48], [6.41, 8.07, 0.15], [8.06, 1.74, 2.71]]}}, "density": {"method": "The volume that VASP's r²SCAN+rVV10 gave after the learned potential's quench.", "known_error": "It was about 4% under the measured density in 32 chalcogenide glasses and films.", "g_per_cm3": 4.83}, "thermal_conductivity": {"method": "Calculated by the harmonic theory of Allen and Feldman, in r²SCAN+rVV10 without spin, by our plane-wave PAW DFT code. That relaxed the cell's atoms again at its volume, to 0.003 eV/Å, and found its force constants by perturbation theory, at 300 eV and Γ. They were interpolated to 4×4×4 wavevectors, with the long-ranged forces of the Born charges. A mode's diffusivity sums its couplings to the others by the heat flux, and we gave that sum's delta function a Gaussian's standard deviation of 0.33 meV, which is four spacings of the lower half of the modes. The modes have Bose–Einstein statistics, and the structure is frozen at every temperature. Anharmonicity, the long free paths of sound waves, any electrons' heat and a film's interfaces are left out.", "known_error": "It usually reads low, and it failed its check on changes. For about 35 chalcogenide glasses and films at room temperature, it gave a median of about 0.75 of the measured value, and 0.6 to 1.15 for eight in ten. Most bulk selenides read about 0.7, as did Ge₂Sb₂Te₅, the best-measured film, while one laboratory's films and two Te-rich glasses mostly read high. It followed the changes among bulk Ge–Ga–Se glasses, but among like tellurides it did worse than assuming none. Other temperatures are unchecked, and many such glasses soften or crystallise below 600 K.", "cautions": ["Some of these results are doubtful; see the notes after them."], "at_300_k_w_per_m_k": 0.137, "along_x_y_and_z_at_300_k_w_per_m_k": [0.138, 0.125, 0.15], "by_temperature_w_per_m_k": {"100 K": 0.126, "150 K": 0.133, "200 K": 0.135, "250 K": 0.137, "300 K": 0.137, "400 K": 0.138, "500 K": 0.139, "600 K": 0.139}, "notes_on_the_results": {"cautions": ["In this cell, some interpolated modes away from Γ are imaginary, and are left out."]}}, "run_times": ["r²SCAN+rVV10 relaxation, perturbation theory with a field and Allen–Feldman sums in our DFT code (100 atoms): 1,114 s on 16 vCPUs (AMD EPYC)."]}